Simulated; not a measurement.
{"formula": "Mo", "space_group": "Im-3m", "property": "the elastic constants, and the bulk, shear and Young's moduli", "method": {"name": "small strains, starting from the crystal as relaxed in PBEsol", "program": "our DFT code", "run_in": "PBEsol", "as_run": ["Our DFT code strained the relaxed crystal, in PBEsol."], "in_general": "The cell is strained slightly along each independent direction, its atoms are relaxed, and the elastic constants are read from the stresses, in the ground state's own method and magnetic order. The moduli are Hill's means for a dense polycrystal at 0 K. They say how a perfect crystal gives at first, and nothing of when it yields or breaks. Our DFT code, VASP or ABINIT gives the forces and stresses, and our own scripts fit the constants to them. Outside our DFT code they also relax the atoms, and they correct VASP's stress for its cutoff."}, "notes": ["Our DFT code strained the relaxed crystal, in PBEsol."], "structure": {"cell": {"a": 3.13}, "sites": [["Mo", "2a", 0, 0, 0]], "relaxed_in": "PBEsol", "starting_structure": "a measured one from the Crystallography Open Database"}, "values": {"bulk_modulus_in_GPa": 282, "shear_modulus_in_GPa": 127, "Young's_modulus_in_GPa": 331}, "notes_on_the_results": {"notes": ["Elastic constants in GPa (atoms relaxed under strains of about 2%): C₁₁ = 500, C₁₂ = 173, C₄₄ = 107.", "A polycrystal, by Hill's mean: bulk modulus 282 GPa, shear modulus 127 GPa, Young's modulus 331 GPa, Poisson's ratio 0.30."]}, "run_times": {"this_calculation": ["Our DFT code, PBEsol relaxation in a fixed cell for the elastic constants, 2 runs (1 atom, 30×30×30 k-mesh, 1 step): 6 to 16 s each on 4 vCPUs."]}}